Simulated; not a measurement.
{"formula": "Ca2CuRh3O8", "space_group": "Cm", "property": "Bader charges", "method": {"name": "r²SCAN+U (U = 3 eV on Cu), with Bader's analysis of the density", "program": "our DFT code", "known_error": "In our tests on over 100 crystals, our DFT code's and VASP's mean charges of an element differed by 0.01 e in the median, and by about 0.3 e at most, in perchlorates, where our DFT code's match a calculation with all the electrons."}, "notes": ["Sites are numbered by element in the order of the structure's list, and are given only where an element's atoms differ by 0.05 e or more.", "A Bader charge is not an oxidation state: in a salt it's usually smaller, and in an alloy it also counts how the atoms share the space.", "Our own script averages the atoms' charges, and gives any maximum of the density on a bond between two like atoms of a non-metal or metalloid to those atoms.", "The remaining notes are on the crystal's structure and ground state.", "r²SCAN+U can choose the wrong magnetic order, or give one to a crystal that really has none.", "Where Cu is beyond divalent, the gap and the moments can be false: r²SCAN with a U gave both to LaCuO₃, whose films are paramagnetic metals (Wang et al., arXiv:2504.07369, 2025).", "With a U, an order of the d orbitals can distort a crystal far more than it really does."], "caution": "The crystal's structure or ground state is in some doubt; see the notes after the results.", "values": {"mean_charges_e": {"Ca": 1.59, "Cu": 1.04, "Rh": 1.44, "O": -1.07}, "charges_of_unlike_sites_e": {"Rh1": 1.51, "Rh2": 1.41, "O1": -1.05, "O2": -1.13, "O3": -1.06, "O4": -0.93, "O5": -1.09, "O6": -1.09}, "mean_basin_volumes_Å3": {"Ca": 12.6, "Cu": 13.2, "Rh": 11.9, "O": 12.9}}, "structure": {"cell": {"a": 10.454, "b": 6.303, "c": 6.612, "beta": 125.64}, "sites": [["Ca", "2a", 0, 0, 0], ["Ca", "2a", 0.3681, 0, 0.1065], ["Cu", "2a", 0.56, 0, 0.7109], ["Rh", "2a", 0.0023, 0, 0.4949], ["Rh", "4b", 0.2531, 0.2516, 0.4992], ["O", "2a", 0.2435, 0, 0.6906], ["O", "2a", 0.2655, 0, 0.3184], ["O", "2a", 0.7373, 0, 0.6845], ["O", "2a", 0.7635, 0, 0.3102], ["O", "4b", 0.0193, 0.22, 0.295], ["O", "4b", 0.4964, 0.2813, 0.7118]], "relaxed_in": "r²SCAN+U (U = 3 eV on Cu)", "starting_structure": "a calculated one from the Alexandria database"}, "ground_state": {"method": "r²SCAN+U", "program": "our DFT code", "energy_above_hull_meV_per_atom": 69, "magnetic_order": "antiferromagnetic"}, "notes_on_the_results": {"notes": ["The remaining notes are on the crystal's structure and ground state.", "The crystal's relaxation began in space group R3m with 14 atoms in the primitive cell, and didn't keep that symmetry.", "The crystal has moments on Rh, which has no U, and in our tests on such compounds so narrow a gap in r²SCAN+U was typically a seventh of HSE06's.", "The ground state leaves out spin–orbit coupling, which is strong on Rh, and can change or remove the moments, and with them the order and any gap."]}, "run_times": {"this_property": ["Our DFT code, r²SCAN+U single point with Bader charges (28 atoms, 108 k-points, spin-polarised): 75 s on 16 vCPUs (AMD EPYC)."]}}